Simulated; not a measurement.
{"formula": "Ag2MgScF7", "space_group": "Imm2", "property": "surface energy and band edges", "of": {"face": "(0 1 3)", "terminations": ["Ag (out of Ag2F3), with 2 F at 0.13 Å beneath it as cut", "AgF3 (out of Ag2F3), with AgSc at 0.24 Å beneath it as cut"]}, "method": {"name": "r²SCAN on a slab", "program": "dft"}, "notes": ["The cut shares one plane's atoms unevenly between the two sides, and a face that ends in a whole plane can have very different values.", "The slab's two sides differ, so its energy and stress are their means, and any pair of numbers is in the order of the terminations.", "The slab is bare and stoichiometric. A learned potential (PET-OMat) chose its cut.", "The remaining notes are on the crystal's structure and ground state.", "r²SCAN puts Cu's and Ag's filled d levels too high, so such a compound's gap is typically 1 to 2 eV too narrow, and can close."], "caution": "Some of these results are doubtful; see the notes after them.", "values": {"mean_surface_energy_J_per_m2": null, "ionisation_energy_eV": null, "electron_affinity_eV": null}, "structure": {"cell": {"a": 7.408, "b": 10.487, "c": 7.779}, "sites": [["Ag", "4c", 0.2431, 0, 0], ["Ag", "4d", 0, 0.2632, 0.2132], ["Mg", "4c", 0.2483, 0, 0.4644], ["Sc", "4d", 0, 0.2482, 0.7166], ["F", "2a", 0, 0, 0.3841], ["F", "2b", 0, 0.5, 0.0402], ["F", "4d", 0, 0.1535, 0.9452], ["F", "4d", 0, 0.349, 0.4921], ["F", "8e", 0.1983, 0.1325, 0.6393], ["F", "8e", 0.1995, 0.3674, 0.7884]], "relaxed_in": "r²SCAN", "starting_structure": "a calculated one from the Materials Cloud three-dimensional crystals database, as copied in the data set Massive Atomic Diversity", "slab": {"atoms": 154, "thickness_A": 17.6, "surface_cell": {"a": 7.41, "b": 16.62, "gamma": 77.1}}}, "ground_state": {"method": "r²SCAN", "program": "dft", "energy_above_hull_meV_per_atom": 8, "magnetic_order": "none"}, "notes_on_the_results": {"notes": ["As cut, the slab has an electric field inside, from a polar cut or from charge that passes between its sides, and it wasn't relaxed. Another termination of this face needn't have one. Such a field tilts a slab's levels, and makes its energy depend on its thickness. So its figures are unreliable, and none is given as a value.", "The cut breaks 8.3 Ag–F (2.35 to 2.67 Å), 5.0 Mg–F (1.98 to 1.99 Å) and 1.7 Sc–F (2.04 Å) bonds per nm², besides 0.8 Ag–F (2.82 Å) contacts, for the two new faces together."], "on_the_method": {"known_error": "None applies, since it gives no value."}}, "run_times": {"this_property": ["The learned potential PET-OMat, first guess at the structure, which DFT may not use (22 atoms): 15 s on 4 vCPUs (AMD EPYC).", "The learned potential PET-OMat, screening and relaxations of candidate slabs, 5 runs (at most 128 atoms): from 2.6 min (1 face) to 15 min (12 faces) on 16 vCPUs (AMD EPYC), summing to 32 min.", "r²SCAN single point, 29 runs: from 15 s (44 atoms, 24 k-points) to 10 min (154 atoms, 32 k-points, cell with vacuum) on 16 vCPUs (AMD EPYC), summing to 56 min.", "r²SCAN single point, 6 runs (22 atoms): from 19 s (36 k-points) to 42 s (90 k-points) on 4 vCPUs (AMD EPYC), summing to 2.6 min.", "r²SCAN relaxation in a fixed cell, 4 runs (6 k-points, cell with vacuum): from 2.3 min (88 atoms, 12 steps) to 3.9 min (132 atoms, 9 steps) on 16 vCPUs (AMD EPYC), summing to 12 min.", "r²SCAN single point with band energies, 2 runs (132 atoms, 6 k-points, bands at 17 k-points, cell with vacuum): 3.6 to 3.9 min each on 16 vCPUs (AMD EPYC).", "r²SCAN single point with band energies (22 atoms, 3×3×3 k-mesh, bands at 1 k-point): 14 s on 4 vCPUs (AMD EPYC).", "HSE06 single point with band energies (22 atoms, 3×3×3 k-mesh, bands at 1 k-point): 41 s on 16 vCPUs (AMD EPYC).", "Together these used 29 vCPU-hours.", "These runs were for 12 cuts of its faces together."]}}